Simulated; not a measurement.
{"formula": "MgRhAl4", "space_group": "Pmma", "property": "optical response and colour of a metal", "method": {"name": "r²SCAN", "program": "dft", "known_error": "In our tests on 21 metals, its reflectance near 633 nm missed the measured one by 4 percentage points in the median, but by 19 to 28 in copper, TiN and AuAl₂, and in an earlier test by 38 in VN."}, "notes": ["The spectrum is that of independent particles, without local fields or spin–orbit coupling. The free electrons' damping isn't calculated, but taken as 0.1 eV. The transitions between bands are smeared by 0.1 eV, and their lifetimes, which would smooth peaks and dips, are left out.", "A reflectance is a flat surface's at normal incidence, and the colour is that of its mirror reflection in daylight. They and ε are means over polarisations. The film is free-standing and has that mean ε, and the sunlight is AM1.5G. The sphere is far smaller than the wavelength, and a value for a range is a mean over photon energy.", "The lowest plasmon is taken as the first energy at which ε₁ rises through zero with an ε₂ under 2, or under 5 if that zero is sharp. The strongest peak of energy loss can lie far higher. Over 8 eV ε₁ often grazes zero, so the plasmon can be many eV wide, and another zero could have counted. Its energy hasn't been tested against measurement."], "structure": {"cell": {"a": 7.987, "b": 3.906, "c": 6.587}, "sites": [["Mg", "2e", 0.25, 0, 0.3987], ["Rh", "2e", 0.25, 0, 0.7987], ["Al", "2a", 0, 0, 0], ["Al", "2f", 0.25, 0.5, 0.0587], ["Al", "4j", 0.0598, 0.5, 0.6921]], "relaxed_in": "r²SCAN", "starting_structure": "a calculated one from the Alexandria database"}, "values": {"unscreened_plasma_energy_of_free_electrons_eV": 4.48, "least_unscreened_plasma_energy_over_polarisations_eV": 3.51, "polarisation_of_plasmon_and_onset": "along b", "lowest_plasmon_eV": 16.4, "interband_onset_eV": null, "reflectance_percent": {"450 nm": 67, "550 nm": 63, "633 nm": 61, "650 nm": 61}, "permittivity_at_633_nm": {"ε1": 3.1, "ε2": 35}, "interband_ε2": {"0.5 eV": 43, "0.75 eV": 45, "1 eV": 28, "1.25 eV": 28, "1.5 eV": 31, "2 eV": 34, "3 eV": 16, "5 eV": 5.9}, "colour_CIELAB": {"L*": 83, "a*": 0, "b*": -3, "C*": 3}, "sunlight_absorbed_by_an_opaque_piece_percent": 38, "daylight_through_a_10_nm_film_percent": 12, "width_of_hyperbolic_range_eV": 0.0, "absorption_of_a_small_sphere_in_water_um2_per_um3": {"400 to 700 nm": 9.7, "700 to 1350 nm": 4.3}, "mean_interband_ε2_from_800_to_2500_nm": 35}, "ground_state": {"method": "r²SCAN", "program": "dft", "energy_above_hull_meV_per_atom": 17, "magnetic_order": "none"}, "notes_on_the_results": {"notes": ["The free electrons' plasma energy is 4.48 eV (3.9 along a, 5.7 along b and 3.5 along c). The plasmon is given for light polarised along b, where the crystal conducts best. That polarisation's ε₁ first rises through zero at 1.29 eV, but with an ε₂ of 25 that is too damped to count as a plasmon. The lowest zero that is sharp, or has little loss, is the plasmon at 16.40 eV.", "Up to 8 eV, the mean ε₂ of the transitions between bands has local peaks of 50 at 0.6 eV and 34 at 2.0 eV. For light polarised along b, the ε₂ of the transitions between bands is already over 1 at 0.3 eV, the lowest energy that is looked at, so no onset is given. A clear window, in which it stays under 1 just above the plasmon, is looked for only where the plasmon lies under 5 eV.", "At 633 nm, by axis, ε is 9.1 + 37i along a, 5.6 + 31i along b and −5.4 + 36i along c. Depending on the polarisation, it reflects 60% along a, 58% along b and 65% along c, a contrast of 7 points.", "The absorption of a small sphere of it in water has no strong, clear peak between 0.5 and 5 eV, but rises to 84 μm² per μm³ by 5 eV. The sphere's plasmon needs ε₁ near −3.5 and a small ε₂.", "From 0.46 eV to 1.28 eV, ε₁ is negative for one polarisation and positive for another, and that is the widest of several such stretches. But to count as hyperbolic it has to be larger in size than ε₂ in both, and no such range is 0.05 eV wide. Within that stretch it comes nearest at 0.96 eV, where ε is −17 + 35i along a, −14 + 27i along b and 18 + 34i along c."]}, "run_times": {"this_property": ["r²SCAN single point with independent-particle optics (12 atoms, 280 k-points, 140-point k-mesh for the optics, 112 bands, k·p interpolation between the k-points): 79 s on 4 vCPUs (Intel Xeon)."]}}